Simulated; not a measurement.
{"formula": "NaAg2Br4", "space_group": "Imma", "property": "plasma frequency and Fermi velocity", "method": {"name": "r²SCAN+rVV10", "program": "The DFT code and BoltzTraP2 26.3.1", "known_error": "In our tests on 28 metals, its plasma frequencies missed the measured ones by 13% in the median and were mostly too high, most of all in the magnets Fe and FeSn, at 1.7 and 2.6 times the measured."}, "notes": ["BoltzTraP2 interpolated the bands from 729 irreducible k-points. The sums over the Fermi surface are at 300 K, without spin–orbit coupling. The plasma frequency is Drude's, unscreened. All electrons are taken to have one mean free path λ, which isn't calculated. Correlations that make electrons heavier are left out."], "caution": "The crystal's structure or ground state is in some doubt; see the notes after the results.", "structure": {"cell": {"a": 8.232, "b": 8.994, "c": 9.546}, "sites": [["Na", "4a", 0, 0, 0], ["Ag", "4c", 0.25, 0.25, 0.25], ["Ag", "4e", 0, 0.25, 0.7097], ["Br", "8h", 0, 0.0434, 0.2913], ["Br", "8i", 0.2233, 0.25, -0.0429]], "relaxed_in": "r²SCAN+rVV10", "starting_structure": "a calculated one from the Alexandria database"}, "values": {"plasma_frequency_eV": 1.98, "rms_fermi_velocity_1e5_m_per_s": 2.56, "resistivity_times_mean_free_path_1e-16_ohm_m2": 35.4, "lowest_plasma_frequency_eV": 1.47, "highest_plasma_frequency_eV": 2.66, "resistivity_times_mean_free_path_along_best_axis_1e-16_ohm_m2": 22.8, "resistivity_times_mean_free_path_along_worst_axis_1e-16_ohm_m2": 62.8}, "ground_state": {"method": "r²SCAN+rVV10", "program": "dft", "energy_above_hull_meV_per_atom": 27, "magnetic_order": "none"}, "notes_on_the_results": {"notes": ["The plasma frequency is 2.66 eV along b, 1.61 along c and 1.47 along a, with a root mean square of 1.98. On their own k-mesh, these sums have 0.58 states per eV and atom at the Fermi level.", "The resistivity times λ is 22.8 × 10⁻¹⁶ Ω m² along b, 40.0 along c and 62.8 along a, with a harmonic mean of 35.4.", "The remaining notes are on the crystal's structure and ground state.", "The crystal's relaxation moved far from the starting structure.", "By the formula's charges, there are holes on its Ag or its anions, which r²SCAN+rVV10 may spread too far. So the real crystal may have moments or a gap, as most other salts with such holes do in our calculations."]}, "run_times": {"this_property": ["r²SCAN+rVV10 single point with band energies, 7 runs (14 atoms, 5×5×5 k-mesh): from 9 s (bands at 46 k-points) to 54 s (bands at 320 k-points) on 16 vCPUs, summing to 3.4 min.", "BoltzTraP2, band interpolation and Boltzmann transport, 4 runs (14 atoms): from 2 s (6 bands, 46 irreducible k-points) to 4 s (6 bands, 729 irreducible k-points) on 4 vCPUs (AMD EPYC), summing to 11 s.", "Together these used 55 vCPU-minutes."]}}